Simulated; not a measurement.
{"film": "amorphous In–Zn oxide (In:Zn = 2:1)", "defect": "one added H", "method": "Plane-wave PAW DFT in VASP 6.6.1, with the potentials In_d, Ga_d_GW, Zn, O and H, at 450 eV, in a periodic amorphous cell of about 72 metal atoms, made self-consistent at the one k-point (¼, ¼, ¼). Each run begins with a rough one in PBEsol, which in a charged cell gives a BRMIX warning, as it starts from neutral atoms. Every run is a single point at a structure that r²SCAN relaxed in our DFT code, in a cell that a learned potential had quenched. A defect's structure is a minimum from a search about one site. It needn't be the lowest there, nor its charge the stable one. The cell has one defect for about 100 O, and a uniform background cancels any charge. Its O are matched to the perfect film's by the least movement, which also names any vacant site, and a distance from the defect is from the nearest of that site and its H. r²SCAN and LAK are meta-GGAs, and HSE06 is a screened hybrid. A hyperfine coupling, as ESR or ENDOR sees it, is between the cell's one unpaired electron and a nucleus, with the atoms at rest, scalar relativity and no spin–orbit coupling. It has an isotropic (Fermi contact) part and a dipolar one, and its principal values include both. The core's polarisation is included for O, and left out for the metals. The nuclear g-factors are 5.586 for ¹H, −0.758 for ¹⁷O, 1.231 for ¹¹⁵In, 1.344 for ⁶⁹Ga and 0.350 for ⁶⁷Zn, from PySCF's table. An atom's spin is that within its own sphere, so the atoms' spins add up to less than one, and H's small sphere holds only about 37% of a neutral H atom's. The spread is the share of the atoms over which the spin lies, by the participation ratio of their spins' sizes. The pattern's standard deviation is that in field of all the ESR lines together, resolved splittings included, from the couplings of all the cell's In, Ga and H, taken as those isotopes, over all directions, at a g of 2 and in a much greater field. It isn't one line's width, and where one nucleus gives most of it, ESR may see separate lines. In, Ga and Zn count as bonded to O within 2.65, 2.35 and 2.5 Å, and to H within 2.45, 2.2 and 2.25, and H to O within 1.3.", "film's_making": "The film is modelled by 8 cubic, periodic and stoichiometric cells of 168 atoms, with no surface and no hydrogen of their own. A learned potential cooled each from a melt, at 30 K/ps from 1,900 to 700 K, at no pressure. Most compositions were cooled more slowly, but those like this one then tend to crystallise. r²SCAN relaxed the cells to zero pressure, though a cube keeps a shear stress of about 1 GPa, and aged them: it put a vacancy (neutral, and +2) or a proton at each O, or a hydride beside each metal atom, relaxed, undid that and relaxed again, and kept any form that was over 0.04 eV lower with no O–O or metal–metal bond. A wider search can still find lower ones. A sputtered or ALD film isn't made so, and its structure may differ.", "known_errors": "Such a form is almost never the stable one, and many sites have none. Of about 2,100, 99% lay over the mean of the two neighbouring charges in HSE06, and a neutral H atom by 1.7 to 3.2 eV. In eight small radicals in r²SCAN, each element's largest principal values were on average within 3% of those of PySCF with all electrons. In another, whose spin lies in a p orbital of O, r²SCAN's isotropic part there was 50% too large, and HSE06's 4%. At a Zn with spin in its d shell, the core's term that is left out can exceed the isotropic coupling. In six defects' cells in r²SCAN, four k-points moved the largest isotropic coupling by at most 3%, though in three the gap closed, so a larger cell, which wasn't tried, might not hold the electron so. LAK's and HSE06's values are at r²SCAN's structure, and would differ at their own. No second code has repeated a film.", "lab_check": "Against the largest principal values at ten nuclei, of interstitial Zn in ZnSe, H in CaF₂, muonium in MgO and the radicals ZnH, GaO and InO, HSE06's median miss was 5%, with eight within 30%, which passes our bars of 15% and three quarters. r²SCAN's was 5%, and LAK's 6%. But the only Ga and In among them, in GaO and InO, were 46 and 68% too small in HSE06, 30 and 44% in r²SCAN, and 10 and 12% in LAK. We found no measured coupling of a vacancy, or in a film.", "series": "Hyperfine couplings: added H atoms in amorphous In–Zn oxide (In:Zn = 2:1)", "cell": {"name": "cell 1, site 127", "atoms_with_no_defect": "In48 Zn24 O96", "side_Å": 13.05, "film's_density_g/cm³": 6.48}, "charge": "0", "hydrogen_is": "H on metal", "about_this_form": ["This form is a minimum in r²SCAN, but not in HSE06. Relaxing it in HSE06 in our DFT code led to another structure, with a move of 2.2 Å and a formation energy about 2.9 eV lower, whose highest electron lies in the conduction band. All values here, HSE06's included, are at r²SCAN's structure."], "electrons": "one fewer than O²⁻, OH⁻, H⁻ and H₂ need, as with a neutral H atom or a hole on O", "spin's_spread": {"r²SCAN": 0.044, "LAK": 0.044, "HSE06": 0.036}, "atom_with_the_most_spin_in_its_sphere": {"r²SCAN": "H 168", "LAK": "H 168", "HSE06": "H 168"}, "nuclei,_which_are_any_H_and_the_atoms_with_the_most_spin_or_contact_density": [{"nucleus": "¹H of atom 168", "neighbours_(and_how_many_O_each_metal_has)": "Zn at 1.75 Å (4 O), In at 2.12 Å (5 O); nearest O at 2.40 and 2.56 Å", "spin_in_s,_p_and_d": {"r²SCAN": "0.197 0.000 0.000", "LAK": "0.195 0.000 0.000", "HSE06": "0.229 0.000 0.000"}, "isotropic_coupling_MHz": {"HSE06": 869}, "principal_values_MHz": {"HSE06": [867, 867, 873]}}, {"nucleus": "¹⁷O of atom 120", "neighbours_(and_how_many_O_each_metal_has)": "Zn at 1.86 Å (4 O), Zn at 1.95 Å (4 O), In at 2.19 Å (6 O)", "from_the_defect_Å": 2.4, "in_the_perfect_film": "Zn at 1.87 Å (4 O), Zn at 2.03 Å (4 O), Zn at 2.15 Å (4 O), In at 2.31 Å (6 O)", "moved_from_there_Å": 0.29, "spin_in_s,_p_and_d": {"r²SCAN": "0.005 0.152 0.000", "LAK": "0.006 0.163 0.000", "HSE06": "0.006 0.153 0.000"}, "isotropic_coupling_MHz": {"HSE06": -38}, "principal_values_MHz": {"HSE06": [-9, -10, -95]}}, {"nucleus": "⁶⁷Zn of atom 62", "neighbours": "O at 1.86, 1.98, 2.03 and 2.15 Å; H at 1.75 Å; nearest metal Zn at 3.04 Å", "from_the_defect_Å": 1.75, "in_the_perfect_film": "O at 1.87, 1.97, 2.02 and 2.06 Å; nearest metal Zn at 3.05 Å", "moved_from_there_Å": 0.15, "spin_in_s,_p_and_d": {"r²SCAN": "-0.016 0.000 0.092", "LAK": "-0.018 -0.003 0.098", "HSE06": "-0.018 0.003 0.081"}, "isotropic_coupling_MHz": {"HSE06": -82}, "principal_values_MHz": {"HSE06": [-68, -76, -101]}}, {"nucleus": "¹⁷O of atom 103", "neighbours_(and_how_many_O_each_metal_has)": "Zn at 2.02 Å (4 O), In at 2.09 Å (6 O), Zn at 2.09 Å (5 O), In at 2.16 Å (5 O)", "from_the_defect_Å": 2.66, "in_the_perfect_film": "Zn at 2.03 Å (4 O), Zn at 2.10 Å (5 O), In at 2.10 Å (5 O), In at 2.10 Å (6 O)", "moved_from_there_Å": 0.06, "spin_in_s,_p_and_d": {"r²SCAN": "0.002 0.071 0.000", "LAK": "0.002 0.071 0.000", "HSE06": "0.002 0.070 0.000"}, "isotropic_coupling_MHz": {"HSE06": -13.4}, "principal_values_MHz": {"HSE06": [-0.1, 0.2, -40.4]}}, {"nucleus": "⁶⁷Zn of atom 55", "neighbours": "O at 1.90, 1.94, 1.95 and 2.07 Å; nearest metal In at 2.97 Å", "from_the_defect_Å": 4.34, "in_the_perfect_film": "O at 1.91, 1.96, 2.03 and 2.05 Å; nearest metal In at 2.95 Å", "moved_from_there_Å": 0.19, "spin_in_s,_p_and_d": {"r²SCAN": "0.000 0.007 0.016", "LAK": "0.000 0.008 0.017", "HSE06": "0.001 0.007 0.009"}, "isotropic_coupling_MHz": {"HSE06": 0.6}, "principal_values_MHz": {"HSE06": [-1.4, -2.4, 5.5]}}, {"nucleus": "¹¹⁵In of atom 4", "neighbours": "O at 2.12, 2.15, 2.16, 2.18 and 2.25 Å; H at 2.12 Å; nearest metal In at 3.19 Å", "from_the_defect_Å": 2.12, "in_the_perfect_film": "O at 2.08, 2.10, 2.13, 2.19 and 2.21 Å; nearest metal In at 3.15 Å", "moved_from_there_Å": 0.12, "spin_in_s,_p_and_d": {"r²SCAN": "-0.008 0.003 0.015", "LAK": "-0.008 0.003 0.014", "HSE06": "-0.010 0.003 0.015"}, "isotropic_coupling_MHz": {"HSE06": -284}, "principal_values_MHz": {"HSE06": [-255, -297, -301]}}, {"nucleus": "¹¹⁵In of atom 44", "neighbours": "O at 2.11, 2.12, 2.16, 2.19, 2.19 and 2.32 Å; nearest metal Zn at 2.97 Å", "from_the_defect_Å": 3.42, "in_the_perfect_film": "O at 2.11, 2.12, 2.13, 2.21, 2.24 and 2.31 Å; nearest metal Zn at 2.95 Å", "moved_from_there_Å": 0.17, "spin_in_s,_p_and_d": {"r²SCAN": "-0.001 -0.001 0.000", "LAK": "-0.002 -0.002 0.000", "HSE06": "-0.001 -0.001 0.000"}, "isotropic_coupling_MHz": {"HSE06": -33.9}, "principal_values_MHz": {"HSE06": [-33.6, -33.9, -34.2]}}, {"nucleus": "¹¹⁵In of atom 33", "neighbours": "O at 2.14, 2.15, 2.15, 2.15, 2.19 and 2.23 Å; nearest metal Zn at 2.88 Å", "from_the_defect_Å": 4.49, "in_the_perfect_film": "O at 2.14, 2.15, 2.16, 2.16, 2.18 and 2.21 Å; nearest metal Zn at 2.88 Å", "moved_from_there_Å": 0.05, "spin_in_s,_p_and_d": {"r²SCAN": "-0.001 0.000 0.001", "LAK": "-0.001 0.000 0.001", "HSE06": "-0.001 0.000 0.001"}, "isotropic_coupling_MHz": {"HSE06": -28.2}, "principal_values_MHz": {"HSE06": [-25.7, -29.3, -29.6]}}], "ESR_pattern's_standard_deviation_mT": {"whole": {"r²SCAN": 28.3, "LAK": 25.9, "HSE06": 33.5}, "without_the_nucleus_that_adds_most": {"r²SCAN": 14.7, "LAK": 14.6, "HSE06": 16.4}}, "run_times": ["r²SCAN single point with spin, and hyperfine couplings, in VASP (169 atoms): 2,362 s on 16 vCPUs (AMD EPYC).", "LAK single point with spin, and hyperfine couplings, in VASP (169 atoms): 2,189 s on 16 vCPUs (Intel Xeon).", "HSE06 single point with spin, and hyperfine couplings, in VASP (169 atoms): 4,578 s on 32 vCPUs (AMD EPYC)."]}